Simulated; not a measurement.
{"formula": "Cs4ThO4", "space_group": "C2/m", "property": "effective masses", "method": {"name": "r²SCAN+rVV10 without spin–orbit coupling or phonons, as the bare bands' conductivity masses, averaged over each edge's carriers at 300 K", "program": "The DFT code and BoltzTraP2 26.3.1", "known_error": "We have no test on the bands of thorium, whose masses depend strongly on the functional."}, "notes": ["A carrier's mass is the harmonic mean over directions.", "The distance to the next band is the least at one k-point, among the states within 0.1 eV of the edge.", "In reality an actinide's 5f bands are much changed by spin–orbit coupling and by correlation, which are left out, so the figures for any edge that is made of them are only a rough guide.", "Coordinates of k are in the reciprocal axes of the conventional cell.", "The remaining notes are on the crystal's structure and ground state.", "The gap in r²SCAN+rVV10 is typically 20 to 30% too narrow, by our tests.", "With spin–orbit coupling a gap in r²SCAN+rVV10 is usually too narrow, so it needn't be nearer the real one than the gap without."], "caution": "The crystal's structure or ground state is in some doubt; see the notes after the results.", "values": {"electron_mass_mₑ": 0.69, "electron_masses_by_direction_mₑ": {"along b": 0.63, "at 5° from the normal to the ab plane": 0.65, "at 5° from a": 0.82}, "electron_density_of_states_mass_mₑ": 0.65, "effective_density_of_conduction_states_at_300_K_per_cm3": 1.3e+19, "conduction_bottom_at": "Γ", "distance_to_the_next_conduction_band_eV": 1.03, "hole_mass_mₑ": 2.6, "hole_masses_by_direction_mₑ": {"at 13° from the normal to the ab plane": 0.94, "along b": 12, "at 13° from a": 34}, "hole_density_of_states_mass_mₑ": 5.2, "effective_density_of_valence_states_at_300_K_per_cm3": 3e+20, "valence_top_at": "zone-boundary point k = (0, 0, 0.5)", "distance_to_the_next_valence_band_eV": 0.28}, "structure": {"cell": {"a": 13.666, "b": 3.805, "c": 9.997, "beta": 120.59}, "sites": [["Cs", "4i", 0.2028, 0, 0.8019], ["Cs", "4i", 0.3978, 0, 0.6053], ["Th", "2a", 0, 0, 0], ["O", "4i", 0.1553, 0, 0.2449], ["O", "4i", 0.4262, 0, 0.0684]], "relaxed_in": "r²SCAN+rVV10", "starting_structure": "a calculated one from the Alexandria database"}, "ground_state": {"method": "r²SCAN+rVV10", "program": "dft", "energy_above_hull_meV_per_atom": 0, "magnetic_order": "none"}, "notes_on_the_results": {"notes": ["The remaining notes are on the crystal's structure and ground state.", "The crystal's strongest bonds, judged by their lengths, formed layers before its relaxation, and now form a three-dimensional network."]}, "run_times": {"this_property": ["r²SCAN+rVV10 single point with band energies, 5 runs (9 atoms, 48 k-points): from 4 s (bands at 263 k-points) to 12 s (bands at 69 k-points) on 16 vCPUs, summing to 40 s.", "BoltzTraP2, band interpolation and Boltzmann transport (9 atoms, 4 bands, 588 irreducible k-points): 8 s on 4 vCPUs (AMD EPYC).", "Together these used 11 vCPU-minutes."]}}